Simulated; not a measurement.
{"fragment": "NH2NH", "formula": "H3N2", "covered_by": "NH*, 8 in the cell, or 7.9 a nm²", "face": "Rh(111)", "about": "Part of a network of reactions for the thermal atomic layer deposition of Rh on itself. The slab was cut from the crystal at rev-vdW-DF2's lattice (a = 3.811 Å), and is 6.6 Å thick, with its lowest 50% of atoms held. In rev-vdW-DF2's tests of this slab with Cl, CO and an adatom, a finer k-mesh than the energies' moved an energy of adsorption by up to 0.01 eV (0.6%), a wider cell (where the site was the same) by 0.04 eV (2.1%), and more held layers by 0.06 eV (3.0%), where the percentages are of those energies' mean size. The clean slab has no moment in rev-vdW-DF2, but r²SCAN+rVV10 has a magnetic state that is 3 meV an atom lower, which isn't used.", "method": "Plane-wave PAW DFT in our DFT code. rev-vdW-DF2 made the structures and vibrations, from starts that learned potentials proposed, and r²SCAN+rVV10, optB88-vdW and RPBE are single points on those structures. optB88-vdW is close kin to rev-vdW-DF2, so their agreement shows little. RPBE has no dispersion, so it binds large fragments too weakly, to the slab and to each other. A star marks what is adsorbed. Energies are electronic, with no zero-point energy unless they say so. PET-MAD ran with D3 dispersion. The slab is Rh64, with its lowest 32 atoms held, in a cell of 1.01 nm² by 22.5 Å, with a dipole correction. Its k-mesh is 2×2 shifted for structures and 3×3 shifted for energies, which are extrapolated from a Gaussian smearing of 0.2 eV. Each energy had a search for lower electronic states. rev-vdW-DF2's also tested for a magnet, and the other methods have spin only where it found one. In a bond or a structure the slab's atoms are marked (s) and the layer's (l), and z is from the slab's highest atom under the layer alone. Atoms count as bonded within 1.22 times the sum of their covalent radii plus 0.1 Å, and hollows of different stacking aren't told apart. Wavenumbers are with the slab held still, so by the reduced mass the stretch of a bond to one of its atoms is too low, by up to about half where that atom is much the lighter. The layer is held still too, so the stretch of a heavy atom's bond to one of its light atoms can be several times too low. The layer's copies are spectators, and whatever the equation names is added to them. Every structure has that same count, which stay whole on the slab but are arranged anew, and its energy is taken against the layer alone, as its own search arranged it, which needn't be the lowest way. What is added can squeeze the spectators into the rest of a small cell, which can cost more than on a wide face at this coverage. Only a metal atom that is added, bare or in a complex, may bond to spectators, and not if one of its ligands is their like. Any other bond to one counts as another species, and so as another step. Whether such a layer would form, or last at a process's temperature, isn't tested here.", "the_layer_alone_in_rev-vdW-DF2": {"copies_by_their_bonds": {"N to 3 Rh": 8}}, "known_errors": ["Against 9 binding energies of H, O and small molecules on Ru, Rh and Ir, derived from measurements, the mean absolute error was 0.33 eV (29% of the mean size) in rev-vdW-DF2, 0.49 (43%) in r²SCAN+rVV10, 0.33 (29%) in optB88-vdW and 0.29 (25%) in RPBE. In rev-vdW-DF2, all of them were too strong. RPBE's error is mostly that of NH₃ and two alkanes, which it binds too weakly or not at all. In rev-vdW-DF2, 7 differences between them of over 0.2 eV (0.61 on average) were 25% off, and 100% had the right sign. So rev-vdW-DF2 missed our pass mark (0.2 eV and 25%, with differences under 50% off and 85% right in sign). Trends between faces are barely tested. No measured case had a halogen, a precursor or a large ligand, or was on Mo or a compound.", "That check is of clean faces. Among spectators only two values were checked, water's binding among O on Ru and CO's barrier to burning among O on Rh (with 0.44 of a layer, against the measured 0.5), and the mean absolute error was 0.18 eV (20% of the mean size) in rev-vdW-DF2, 0.33 (37%) in r²SCAN+rVV10, 0.18 (21%) in optB88-vdW and 0.27 (30%) in RPBE. These are too few for a pass.", "A lower arrangement may exist. A fragment that is no step's reactant has seldom had such a start.", "Of 161 random states and tops on covered faces, a search twice as long from another seed found one lower by over 0.1 eV for 29 (18%), by 1.12 eV at most, and only a higher one for 25. It found one for 1 of the 2 that had none.", "In 14 random cases with no spin in the narrower cells, VASP's r²SCAN+rVV10 gave the saddles' heights over their two ends within 0.008 eV of this program's on average (1.0% of their mean size), and 0.04 eV at worst."], "search": "The learned potential PET-MAD relaxed 56 starts, and then 48 changes to the lowest. Some were set aside, as a spectator broke up (8 starts); it bonded to a spectator (1 start). Another learned potential relaxed the lowest again. DFT relaxed 3 of the proposed structures.", "reaction": "2 NH3(g) → NH2NH* + 1.5 H2(g)", "its_energy_eV": {"covered": {"rev-vdW-DF2": 2.16, "r²SCAN+rVV10": 2.14, "optB88-vdW": 2.17, "RPBE": 3.43, "range": "1.29 eV, 52% of their mean size (0.03 eV without RPBE)", "signs": "agree"}, "clean": {"rev-vdW-DF2": 0.45, "r²SCAN+rVV10": 0.42, "optB88-vdW": 0.47, "RPBE": 1.5}}, "rise_from_the_clean_face_eV": {"rev-vdW-DF2": 1.71, "r²SCAN+rVV10": 1.71, "optB88-vdW": 1.69, "RPBE": 1.92, "range": "0.23 eV, 13% of their mean size (0.02 eV without RPBE)", "signs": "agree"}, "in_rev-vdW-DF2": {"bonded": "N to 1 Rh (×2)", "bonded_on_the_clean_face": "N to 2 Rh; N to 1 Rh", "bonds_to_the_slab_Å": {"N1–Rh(s)": [2.07], "N3–Rh(s)": [2.12]}, "own_bonds_Å": {"N1–H2": 1.03, "N1–N3": 1.45, "N3–H4": 1.03, "N3–H5": 1.02}, "bader_charge_e": -0.21, "bader_charges_e": {"N1": -0.6, "H2": 0.32, "N3": -0.65, "H4": 0.37, "H5": 0.37}, "work_function_eV": {"the_layer_alone": 2.96, "with_it": 2.82}, "wavenumbers_cm-1": "157 194 203 371 471 577 694 815 1012 1108 1380 1520 3249 3285 3388", "to_the_nearest_spectators_Å": ["H5–N(l) 2.50", "H4–N(l) 2.59", "N1–N(l) 3.33"], "structure_Å": "N1 0.00 0.00 1.88; H2 -0.74 -0.68 2.12; N3 -0.70 1.27 1.86; H4 -1.61 1.25 2.33; H5 -0.10 1.99 2.29; Rh(s) 0.30 -0.44 -0.12; Rh(s) -0.98 1.79 -0.18; N(l) 1.63 3.37 1.12; N(l) -3.63 0.16 1.11; N(l) 3.07 1.01 1.11"}, "run_times": ["a search for a fragment's layers with the learned potential PET-MAD (104 atoms): 1,187 s on 16 vCPUs (AMD EPYC).", "anneals by molecular dynamics, and relaxations with a learned potential, and not DFT (80 atoms): 91 s on one shared H100.", "relaxations with a learned potential, and not DFT, 2 runs (80 to 85 atoms): 1 s each on one shared H100.", "rev-vdW-DF2 relaxation of a slab in our DFT code, 7 runs (80 to 85 atoms): 41 to 223 s each on 16 vCPUs (AMD EPYC, Intel Xeon).", "rev-vdW-DF2 single point on a slab in our DFT code, with a search for lower electronic states, 3 runs (80 to 85 atoms): 20 to 261 s each on 16 vCPUs (AMD EPYC).", "a search for a fragment's poses with the learned potential PET-MAD (69 atoms): 74 s on 16 vCPUs (AMD EPYC).", "a search for a fragment's poses among spectators with the learned potential PET-MAD (85 atoms): 201 s on 16 vCPUs (AMD EPYC).", "r²SCAN+rVV10 single point on a slab in our DFT code, with a search for lower electronic states, 2 runs (80 to 85 atoms): 98 to 143 s each on 16 vCPUs (AMD EPYC).", "optB88-vdW single point on a slab in our DFT code, with a search for lower electronic states, 2 runs (80 to 85 atoms): 51 to 222 s each on 16 vCPUs (AMD EPYC, Intel Xeon).", "RPBE single point on a slab in our DFT code, with a search for lower electronic states, 2 runs (80 to 85 atoms): 30 to 43 s each on 16 vCPUs (AMD EPYC).", "rev-vdW-DF2 force constants of an adsorbate by finite differences in our DFT code (85 atoms): 556 s on 16 vCPUs (Intel Xeon)."]}